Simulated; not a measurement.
{"formula": "BaMn2P2", "space_group": "I4/mmm", "property": "the elastic constants, and the bulk, shear and Young's moduli", "method": {"name": "small strains, starting from the crystal as relaxed in r²SCAN+D3", "program": "our DFT code", "run_in": "r²SCAN+D3", "as_run": ["Our DFT code strained the relaxed crystal, in r²SCAN+D3."], "in_general": "The cell is strained slightly along each independent direction, its atoms are relaxed, and the elastic constants are read from the stresses, in the ground state's own method and magnetic order. The moduli are Hill's means for a dense polycrystal at 0 K. They say how a perfect crystal gives at first, and nothing of when it yields or breaks. Our DFT code, VASP or ABINIT gives the forces and stresses, and our own scripts fit the constants to them. Outside our DFT code they also relax the atoms, and they correct VASP's stress for its cutoff."}, "notes": ["Our DFT code strained the relaxed crystal, in r²SCAN+D3."], "values": {"bulk_modulus_in_GPa": 57, "shear_modulus_in_GPa": 39, "Young's_modulus_in_GPa": 95}, "structure": {"cell": {"a": 4.01, "c": 12.969}, "sites": [["Ba", "2a", 0, 0, 0], ["Mn", "4d", 0, 0.5, 0.25], ["P", "4e", 0, 0, 0.3551]], "relaxed_in": "r²SCAN+D3", "starting_structure": "a measured one from the Crystallography Open Database"}, "notes_on_the_results": {"notes": ["Elastic constants in GPa (atoms relaxed under strains of about 1%, x along a and y in the plane of a and b): C₁₁ = 129, C₁₂ = 16.2, C₁₃ = 32.7, C₃₃ = 93.7, C₄₄ = 32.2, C₆₆ = 44.1.", "A polycrystal, by Hill's mean: bulk modulus 57.0 GPa, shear modulus 38.7 GPa, Young's modulus 94.7 GPa, Poisson's ratio 0.22."]}, "run_times": {"this_calculation": ["Our DFT code, r²SCAN+D3 relaxation in a fixed cell for the elastic constants, 5 runs (5 atoms, 17×17×17 k-mesh, spin-polarised): from 42 s (2 steps) to 8.5 min (4 steps) on 16 vCPUs, summing to 21 min."]}}